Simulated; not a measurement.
{"formula": "C11H13N5O6", "space_group": "P-1", "property": "band gap", "method": {"name": "HSE06, without phonons or spin–orbit coupling, but for the values that name the coupling", "program": "dft", "known_error": ""}, "caution": "The crystal's structure or ground state is in some doubt; see the notes after the results.", "values": {"band_gap_eV": 3.16, "gap_type": "direct", "valence_top_at": "Γ", "conduction_bottom_at": "Γ", "least_direct_gap_eV": 3.16, "band_gap_with_spin_orbit_eV": 3.16}, "structure": {"cell": {"a": 5.507, "b": 6.65, "c": 19.786, "alpha": 85.15, "beta": 97.4, "gamma": 113.87}, "sites": [["C", "2i", 0.0375, 0.3915, 0.182], ["C", "2i", 0.1263, 0.3752, 0.0698], ["C", "2i", 0.0329, 0.9809, 0.6904], ["C", "2i", 0.141, 0.9593, 0.3545], ["C", "2i", 0.124, 0.8282, 0.6703], ["C", "2i", 0.1339, 0.1964, 0.4372], ["C", "2i", 0.1328, 0.7727, 0.9465], ["C", "2i", 0.2278, 0.049, 0.4192], ["C", "2i", 0.223, 0.7584, 0.831], ["C", "2i", 0.3083, 0.8388, 0.8968], ["C", "2i", 0.409, 0.8402, 0.7757], ["H", "2i", 0.1074, 0.6342, 0.5938], ["H", "2i", 0.1226, 0.4647, 0.231], ["H", "2i", 0.1027, 0.0537, 0.7398], ["H", "2i", 0.2122, 0.8404, 0.3404], ["H", "2i", 0.2765, 0.4335, 0.0346], ["H", "2i", 0.1892, 0.2753, 0.4858], ["H", "2i", 0.1901, 0.8357, 0.9974], ["H", "2i", 0.3527, 0.6452, 0.6911], ["H", "2i", 0.4004, 0.5656, 0.1448], ["H", "2i", 0.3638, 0.002, 0.4545], ["H", "2i", 0.4189, 0.202, 0.2102], ["H", "2i", 0.4896, 1.0205, 0.7736], ["H", "2i", 0.4875, 0.0437, 0.0922], ["O", "2i", 0.0862, 0.8746, 0.1314], ["O", "2i", 0.2933, 0.2794, 0.826], ["O", "2i", 0.2761, 0.3005, 0.9341], ["O", "2i", 0.2435, 0.4548, 0.5777], ["O", "2i", 0.4982, 0.5345, 0.3281], ["O", "2i", 0.5071, 0.7289, 0.4119], ["N", "2i", 0.0373, 0.7468, 0.6072], ["N", "2i", 0.2016, 0.4532, 0.1326], ["N", "2i", 0.1582, 0.2344, 0.8769], ["N", "2i", 0.2892, 0.7536, 0.7098], ["N", "2i", 0.4142, 0.3963, 0.6125]], "relaxed_in": "r²SCAN+rVV10", "starting_structure": "a measured one from the Crystallography Open Database"}, "ground_state": {"method": "r²SCAN+rVV10", "program": "dft", "energy_above_hull_meV_per_atom": 411, "band_gap_eV": 2.35, "magnetic_order": "none"}, "notes_on_the_results": {"notes": ["Spin–orbit coupling doesn't change the gap in r²SCAN on this structure, and so is taken not to change HSE06's.", "The remaining notes are on the crystal's structure and ground state.", "The crystal's relaxation moved far from the starting structure.", "Its volume ends 6% smaller and its cell's b ends 7% shorter than in the measured structure from which it began. The calculation leaves out thermal and zero-point expansion."]}, "run_times": {"this_property": ["HSE06 single point with band energies (70 atoms, 16 k-points, bands at 4 k-points): 44 s on 32 vCPUs (Intel Xeon).", "r²SCAN single point, 2 runs (70 atoms): 8 s (16 k-points) and 18 s (60 k-points) on 16 vCPUs (AMD EPYC).", "r²SCAN single point with band energies, 2 runs (70 atoms, 16 k-points): 11 s (bands at 15 k-points) and 25 s (bands at 79 k-points) on 16 vCPUs (AMD EPYC).", "r²SCAN+SOC single point with band energies (70 atoms, 16 k-points, with a search for the band edges over many further k-points): 19 s on 16 vCPUs (AMD EPYC).", "Together these used 45 vCPU-minutes.", "Of these, the runs added for a study of the band edges with spin–orbit coupling (methods run: r²SCAN, r²SCAN+SOC) used 22 vCPU-minutes.", "A calculation may also rest on runs that weren't added for it."]}}